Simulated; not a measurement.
{"formula": "Na2PdS8O26", "space_group": "P2_1/c", "property": "refractive index and optical absorption", "method": {"name": "r²SCAN by independent particles, moved to HSE06's gap, without excitons, local fields, phonons or spin–orbit coupling", "program": "dft", "known_error": "In our tests on 54 crystals with direct gaps over 1.2 eV, it missed the refractive index measured below the gap by 3% on average, while Abbe numbers were about a quarter too high, and absorption near the edge was often only half the measured."}, "notes": ["If this gap lies between the filled and the empty d levels of Pd, excitations within that shell can absorb light far below it.", "The onsets share the error of HSE06's gap. We have no test on such crystals, and in our tests on nine compounds of Pd, Pt or Ir without moments, none an oxide, fluoride or chloride, HSE06 missed the measured gap by 0.3 eV on average, either way.", "The remaining notes are on the crystal's structure and ground state.", "In our tests on compounds of Rh, Ir, Pd, Pt or Au with oxygen or a halogen, the gap in r²SCAN was typically 30 to 50% narrower than HSE06's, which may itself be too wide."], "structure": {"cell": {"a": 7.07, "b": 16.082, "c": 9.326, "beta": 101.02}, "sites": [["Na", "4e", 0.2508, 0.123, 0.6182], ["Pd", "2a", 0, 0, 0], ["S", "4e", 0.155, 0.7055, 0.1963], ["S", "4e", 0.2178, 0.6168, 0.7393], ["S", "4e", 0.2859, 0.1503, 0.0483], ["S", "4e", 0.4575, 0.5889, 0.191], ["O", "4e", 0.0043, 0.6609, 0.1068], ["O", "4e", 0.0605, 0.6023, 0.8117], ["O", "4e", 0.1209, 0.1057, 0.0886], ["O", "4e", 0.1492, 0.7044, 0.6352], ["O", "4e", 0.1863, 0.7041, 0.3505], ["O", "4e", 0.2292, 0.5603, 0.6164], ["O", "4e", 0.3057, 0.2309, 0.1137], ["O", "4e", 0.3129, 0.5264, 0.1654], ["O", "4e", 0.312, 0.1393, 0.9019], ["O", "4e", 0.3595, 0.6782, 0.1471], ["O", "4e", 0.3809, 0.0877, 0.3786], ["O", "4e", 0.4033, 0.6343, 0.8238], ["O", "4e", 0.4814, 0.0946, 0.1389]], "relaxed_in": "r²SCAN", "starting_structure": "a calculated one from the Materials Project"}, "values": {"refractive_index_at_long_wavelengths": 1.6, "electronic_permittivity": 2.55, "refractive_index_at_589_nm": 1.62, "refractive_index_at_589_nm_by_polarisation": {"at 32° from c": 1.57, "along b": 1.63, "at 43° from a": 1.64}, "birefringence_at_long_wavelengths": 0.058, "birefringence_at_589_nm": 0.067, "abbe_number": 49, "onset_of_direct_absorption_at_1_per_μm_eV": 5.15, "onset_above_band_gap_eV": 1.23, "onset_of_direct_absorption_at_10_per_μm_eV": 5.18, "direct_absorption_at_589_nm_per_μm": 0, "efficiency_of_an_ideal_solar_cell_0.5_μm_thick_by_direct_absorption_percent": 0.0}, "ground_state": {"method": "r²SCAN", "program": "dft", "energy_above_hull_meV_per_atom": 0, "magnetic_order": "none"}, "notes_on_the_results": {"notes": ["Every transition is moved up by 1.73 eV, which makes the least direct gap 3.92 eV, as in HSE06. That is also its band gap.", "The transition across r²SCAN's least direct gap, at Γ, is forbidden or nearly so: its Kane energy 2|p|²/m is under 0.01 eV. No transition at that point up to 3.0 eV higher has a mean Kane energy of 1 eV.", "Direct absorption that is under 1 per μm, but can still matter in a thick piece, begins at the least direct gap of 3.92 eV.", "The polarisations' onsets lie close together: their spread, from where one reaches 1 per μm to where all do, is 0.05 eV.", "Up to 11 eV, the mean ε₂, smoothed by 0.1 eV, has peaks of 2.2 at 5.3 eV, 0.33 at 5.9 eV and 0.52 at 7.5 eV."]}, "run_times": {"this_property": ["HSE06 single point with band energies (74 atoms, 6 k-points, bands at 10 k-points): 75 s on 32 vCPUs (Intel Xeon).", "r²SCAN single point with independent-particle optics (74 atoms, 24 k-points, 471 bands, k·p interpolation between the k-points): 2.2 min on 16 vCPUs (Intel Xeon).", "r²SCAN single point with independent-particle optics (74 atoms, 24 k-points, 1 k-point for the optics, 114 empty bands): 89 s on 16 vCPUs (Intel Xeon).", "Together these used 1.7 vCPU-hours."]}}